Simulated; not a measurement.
{"formula": "BaSrGe3", "space_group": "Cmcm", "property": "orbital make-up of the electronic states", "method": {"name": "r²SCAN, with Löwdin's projections of the states", "program": "our DFT code", "known_error": "In our tests on 61 crystals, our DFT code and VASP agreed within 0.05 eV on a centre and 1 point on a share nine times in ten, but another choice of orbitals often changes a share by 10 to 60% of itself, and typically moves a centre by 0.1 eV, or by 0.3 for an early metal's d and 0.7 for a metal's p."}, "notes": ["Our DFT code projects the states on free atoms' orbitals, made orthogonal by Löwdin's method, and our own script averages over energy, so counts and shares are approximate.", "A shell's centre is the mean energy of the middle 80% of its filled states, over all its element's atoms, and its marks are the means around their 10% and 90% points. Its count includes its share of the bonds, so a formally empty shell has one too.", "Energies are from the Fermi level, and states are counted down to −17 eV. A shell may have gaps between its marks, so its centre is a mean and needn't be a level. Weight in a distant band can pull a mark far out, and the centre too.", "Densities of states are of both spins, and are converged to about 5%, except beside narrow peaks and in dips. Those at the Fermi level are averaged over about 0.1 eV, so beside a steep edge they take in its tail.", "The rest of the states lies in shells that aren't named, such as most elements' outer s, or in no orbital, as between the atoms. Most metals' empty p shells aren't projected on, so their neighbours' counts and shares take in part of that weight.", "The empty d shells of Ba and Sr are projected on for the shares, and not for the counts.", "The d shells of Ba and Sr are wide enough to take in part of the neighbours' states, so their weight at the Fermi level can be too high.", "These states are calculated without spin–orbit coupling, which would split Ba 5p."], "values": {"filled_shells": {"Ba 5p": {"electrons_per_atom": 6.0, "centre_eV": -13.73, "lower_mark_eV": -13.9, "upper_mark_eV": -13.1}, "Ge 4s": {"electrons_per_atom": 1.6, "centre_eV": -8.25, "lower_mark_eV": -10.4, "upper_mark_eV": -3.6}, "Ge 4p": {"electrons_per_atom": 3.3, "centre_eV": -2.44, "lower_mark_eV": -7.1, "upper_mark_eV": -0.5}}, "states_at_the_fermi_level_per_eV_per_atom": 0.56, "mean_states_per_eV_per_atom_in_ranges_from_the_fermi_level": {"−1.5 to 0 eV": 0.44, "−0.3 to 0 eV": 0.55, "0 to 0.3 eV": 0.37, "0 to 1.5 eV": 0.45}, "shares_at_the_fermi_level_percent": {"Ge 4p": 52, "Sr 4d": 17, "Ge 4s": 14, "Ba 5d": 13, "the rest": 4}, "states_at_the_fermi_level_per_eV_per_atom_of_its_element": {"Ba 5d": 0.35, "Sr 4d": 0.48, "Ge 4s": 0.13, "Ge 4p": 0.49}}, "structure": {"cell": {"a": 4.909, "b": 27.798, "c": 4.208}, "sites": [["Ba", "4c", 0, 0.0745, 0.25], ["Sr", "4c", 0, 0.7976, 0.25], ["Ge", "4c", 0, 0.3757, 0.25], ["Ge", "4c", 0, 0.4747, 0.25], ["Ge", "4c", 0, 0.6791, 0.25]], "relaxed_in": "r²SCAN", "starting_structure": "a calculated one from the Alexandria database"}, "ground_state": {"method": "r²SCAN", "program": "our DFT code", "energy_above_hull_meV_per_atom": 53, "magnetic_order": "none"}, "notes_on_the_results": {"notes": ["Within 1.5 eV of the Fermi level the density of states, per eV and atom and averaged over about 0.1 eV, is highest (0.63) at +1.25 eV. Within 1.5 eV of the Fermi level it is lowest (0.20) at −1.40 eV."]}, "run_times": {"this_property": ["Our DFT code, r²SCAN single point with density of states, 2 runs (10 atoms, 576 k-points, 3,136-point k-mesh for the density of states): 64 to 73 s each on 16 vCPUs (AMD EPYC).", "Of these, the runs added for the analysis of the shells (methods run: r²SCAN) used 19 vCPU-minutes.", "Of these, the runs added for the analysis of the Fermi level (methods run: r²SCAN) used 17 vCPU-minutes.", "A calculation may also rest on runs that weren't added for it."]}}